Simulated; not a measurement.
{"material": "monolayer h-BN on NbC(100)", "family": "monolayer boron nitride on conductors", "design": {"channel": "h-BN", "contact": "NbC", "face": null}, "system": "monolayer h-BN on NbC(100)", "channel": "h-BN", "contact": "NbC", "contact_structure": "rock salt", "contact_face": "(100)", "method": "One unstrained sheet on a slab of the contact, relaxed in r²SCAN+rVV10 by our DFT code, with 0.1 eV of Gaussian smearing, from a structure that the learned potential PET-MAD had chosen and relaxed. The free sheet's HSE06 band edges, with spin–orbit shifts from r²SCAN in VASP, are placed by the electrostatic potential at the sheet's innermost atoms. The values are the cells' weighted mean.", "check_against_measurements": {"summary": "Against published spectra on nine clean conductors (graphite, and faces of Cu, Ni, Pt, Ir, Rh and Ru, such as those of Fernandez et al.), the hole barriers were all too low, by 0.49 eV on average. The change from one contact to another was 0.40 eV off (root mean square), against 0.93 for predicting no change, or 0.39 against 0.52 without Ni. Rh counts at the upper of its two bands, and Ru at an upper band that was read by eye from a figure of Brugger et al. (2008). With the value that they state, the change is 1.14 eV off, against 1.44. A tenth measured contact gave no result. The other properties, the metallic compounds and the layered conductors but graphite weren't compared. These figures are from single relaxations, with no second start close to the contact.", "properties": {"hole barrier": {"bar": "missed, with an error in a change of 1.14 eV if Ru counts at its source's own value, against a bar of 0.40 and 1.44 for predicting no change, though the least resolved change rests on the 0.40 eV that its upper band gives", "least_change_taken_as_resolved": "0.4 eV"}}}, "known_limit": "A grown sheet's large moiré, with its tightly and loosely bound regions, isn't represented. Free h-BN's calculated conduction edge lies at Γ and near the vacuum level, so it is probably a diffuse state outside the sheet, which a contact would move. It was shifted rigidly all the same. The barrier to the sheet's own band at K is about 0.5 eV higher.", "limits": "This is an ideal, clean and static contact to an undoped sheet, unlike a metal that is evaporated straight onto one. The free sheet's edges are moved rigidly, which leaves out the contact's screening of the gap and the mixing of their states. Barriers read from transistors can be far lower. Only pure Fe, Co and Ni have spin, and no charge density wave is looked for, though a contact's free top layer can relax into one. The sheet can shift one thin slab's work function by up to about 0.3 eV.", "definitions": "The electron barrier is the sheet's conduction edge less the Fermi level, and the hole barrier the Fermi level less its valence edge. The spacing is between the two facing planes of atoms. The work of separation parts the two without letting either relax.", "free_sheet": {"structure": "honeycomb", "lattice_A": [2.499, 2.499], "ionisation_energy_eV": 6.576, "electron_affinity_eV": 0.955}, "values": {"electron_barrier_eV": 2.144, "hole_barrier_eV": 3.477, "work_function_of_slab_underside_eV": 3.675, "vacuum_level_change_on_adding_sheet_eV": -0.473, "rigid_work_of_separation_J_per_m2": 0.411, "spacing_between_outer_planes_A": 3.381}, "cells": [{"contact_thickness": "4 planes", "contact_strains": [0.0262, -0.0126], "area_A2": 81.15, "weight": 0.5, "values": {"electron_barrier_eV": 2.106, "hole_barrier_eV": 3.515, "work_function_of_slab_underside_eV": 3.627, "vacuum_level_change_on_adding_sheet_eV": -0.469, "rigid_work_of_separation_J_per_m2": 0.402, "spacing_between_outer_planes_A": 3.411}, "largest_force_eV_per_A": 0.025, "structure_from_learned_potential": {"cell_A": [[-2.499, 8.658, 0.0], [-8.748, -2.165, 0.0], [0.0, 0.0, 24.865]], "symbols": ["B", "N", "B", "N", "B", "N", "B", "N", "B", "N", "B", "N", "B", "N", "B", "N", "B", "N", "B", "N", "B", "N", "B", "N", "B", "N", "B", "N", "B", "N", "Nb", "Nb", "Nb", "Nb", "Nb", "Nb", "Nb", "Nb", "C", "C", "C", "C", "C", "C", "C", "C", "Nb", "Nb", "Nb", "Nb", "Nb", "Nb", "Nb", "Nb", "C", "C", "C", "C", "C", "C", "C", "C", "Nb", "Nb", "Nb", "Nb", "Nb", "Nb", "Nb", "Nb", "C", "C", "C", "C", "C", "C", "C", "C", "Nb", "Nb", "Nb", "Nb", "Nb", "Nb", "Nb", "Nb", "C", "C", "C", "C", "C", "C", "C", "C"], "positions_A": [[-10.866, 5.918, 17.788], [-10.866, 7.362, 17.787], [-12.116, 8.086, 17.787], [-12.117, 9.528, 17.811], [-13.368, 10.247, 17.821], [-13.364, 11.691, 17.818], [-8.367, 5.922, 17.819], [-8.368, 7.362, 17.816], [-9.615, 8.081, 17.816], [-9.616, 9.527, 17.825], [-10.867, 10.251, 17.845], [-10.866, 11.692, 17.865], [-12.115, 12.412, 17.848], [-12.115, 13.855, 17.817], [-5.869, 5.918, 17.785], [-5.866, 7.362, 17.769], [-7.119, 8.087, 17.817], [-7.12, 9.529, 17.839], [-8.365, 10.247, 17.841], [-8.366, 11.691, 17.823], [-9.619, 12.413, 17.844], [-9.617, 13.856, 17.809], [-3.366, 5.92, 17.787], [-3.368, 7.363, 17.753], [-4.617, 8.083, 17.757], [-4.617, 9.526, 17.77], [-5.871, 10.25, 17.818], [-5.868, 11.693, 17.817], [-7.114, 12.413, 17.814], [-7.117, 13.856, 17.785], [-4.062, 5.953, 13.615], [-1.249, 4.328, 13.613], [-8.434, 4.87, 13.613], [-5.624, 3.245, 13.607], [-2.813, 1.625, 13.617], [-0.001, -0.0, 13.615], [-7.184, 0.541, 13.607], [-4.376, -1.083, 13.617], [-0.625, 2.163, 13.833], [-6.561, -1.624, 13.839], [-4.999, 1.082, 13.843], [-2.188, -0.541, 13.834], [-1.874, 6.493, 13.837], [-7.808, 2.704, 13.836], [-6.247, 5.412, 13.833], [-3.436, 3.788, 13.839], [-2.187, -0.541, 11.474], [-1.875, 6.494, 11.474], [-6.561, -1.623, 11.474], [-6.249, 5.411, 11.474], [-3.437, 3.788, 11.474], [-0.625, 2.165, 11.474], [-7.811, 2.706, 11.474], [-4.999, 1.082, 11.474], [-1.25, 4.329, 11.566], [-7.186, 0.541, 11.566], [-5.624, 3.247, 11.566], [-2.812, 1.623, 11.566], [0.0, 0.0, 11.566], [-8.436, 4.87, 11.566], [-4.374, -1.082, 11.566], [-4.062, 5.953, 11.566], [-2.812, 1.623, 9.35], [0.0, 0.0, 9.35], [-7.186, 0.541, 9.35], [-4.374, -1.082, 9.35], [-4.062, 5.953, 9.35], [-1.25, 4.329, 9.35], [-8.436, 4.87, 9.35], [-5.624, 3.247, 9.35], [-1.875, 6.494, 9.254], [-7.811, 2.706, 9.254], [-6.249, 5.411, 9.254], [-3.437, 3.788, 9.254], [-0.625, 2.165, 9.254], [-6.561, -1.623, 9.254], [-4.999, 1.082, 9.254], [-2.187, -0.541, 9.254], [-3.437, 3.788, 7.202], [-0.625, 2.165, 7.202], [-7.811, 2.706, 7.202], [-4.999, 1.082, 7.202], [-2.187, -0.541, 7.202], [-1.875, 6.494, 7.202], [-6.561, -1.623, 7.202], [-6.249, 5.411, 7.202], [0.0, 0.0, 7.0], [-8.436, 4.87, 7.0], [-4.374, -1.082, 7.0], [-4.062, 5.953, 7.0], [-1.25, 4.329, 7.0], [-7.186, 0.541, 7.0], [-5.624, 3.247, 7.0], [-2.812, 1.623, 7.0]]}, "structure_after_dft": {"cell_A": [[-2.499, 8.658, 0.0], [-8.748, -2.165, 0.0], [0.0, 0.0, 24.865]], "symbols": ["B", "N", "B", "N", "B", "N", "B", "N", "B", "N", "B", "N", "B", "N", "B", "N", "B", "N", "B", "N", "B", "N", "B", "N", "B", "N", "B", "N", "B", "N", "Nb", "Nb", "Nb", "Nb", "Nb", "Nb", "Nb", "Nb", "C", "C", "C", "C", "C", "C", "C", "C", "Nb", "Nb", "Nb", "Nb", "Nb", "Nb", "Nb", "Nb", "C", "C", "C", "C", "C", "C", "C", "C", "Nb", "Nb", "Nb", "Nb", "Nb", "Nb", "Nb", "Nb", "C", "C", "C", "C", "C", "C", "C", "C", "Nb", "Nb", "Nb", "Nb", "Nb", "Nb", "Nb", "Nb", "C", "C", "C", "C", "C", "C", "C", "C"], "positions_A": [[-10.94, 5.868, 17.345], [-10.942, 7.311, 17.295], [-12.191, 8.039, 17.306], [-12.19, 9.481, 17.345], [-13.441, 10.2, 17.375], [-13.438, 11.643, 17.385], [-8.441, 5.874, 17.374], [-8.442, 7.316, 17.384], [-9.689, 8.031, 17.293], [-9.69, 9.476, 17.217], [-10.942, 10.202, 17.29], [-10.939, 11.643, 17.35], [-12.189, 12.365, 17.373], [-12.189, 13.808, 17.384], [-5.944, 5.872, 17.31], [-5.946, 7.316, 17.327], [-7.195, 8.039, 17.368], [-7.194, 9.481, 17.38], [-8.436, 10.199, 17.264], [-8.438, 11.646, 17.231], [-9.693, 12.366, 17.293], [-9.693, 13.808, 17.341], [-3.439, 5.873, 17.354], [-3.443, 7.315, 17.347], [-4.694, 8.038, 17.316], [-4.695, 9.482, 17.329], [-5.946, 10.202, 17.369], [-5.942, 11.644, 17.385], [-7.186, 12.368, 17.308], [-7.189, 13.812, 17.316], [-4.062, 5.951, 13.843], [-1.253, 4.331, 13.842], [-8.438, 4.872, 13.843], [-5.627, 3.244, 13.847], [-2.81, 1.622, 13.844], [0.001, 0.003, 13.844], [-7.186, 0.544, 13.849], [-4.37, -1.084, 13.844], [-0.626, 2.164, 13.995], [-6.562, -1.624, 14.0], [-4.999, 1.082, 14.001], [-2.186, -0.542, 13.994], [-1.876, 6.494, 13.998], [-7.812, 2.707, 13.996], [-6.248, 5.412, 13.995], [-3.437, 3.789, 13.999], [-2.187, -0.541, 11.687], [-1.875, 6.494, 11.687], [-6.561, -1.623, 11.687], [-6.249, 5.411, 11.687], [-3.437, 3.788, 11.687], [-0.625, 2.165, 11.687], [-7.811, 2.706, 11.687], [-4.999, 1.082, 11.687], [-1.25, 4.329, 11.809], [-7.186, 0.541, 11.809], [-5.624, 3.247, 11.809], [-2.812, 1.623, 11.809], [0.0, 0.0, 11.809], [-8.436, 4.87, 11.809], [-4.374, -1.082, 11.809], [-4.062, 5.953, 11.809], [-2.812, 1.623, 9.593], [0.0, 0.0, 9.593], [-7.186, 0.541, 9.593], [-4.374, -1.082, 9.593], [-4.062, 5.953, 9.593], [-1.25, 4.329, 9.593], [-8.436, 4.87, 9.593], [-5.624, 3.247, 9.593], [-1.875, 6.494, 9.464], [-7.811, 2.706, 9.464], [-6.249, 5.411, 9.464], [-3.437, 3.788, 9.464], [-0.625, 2.165, 9.464], [-6.561, -1.623, 9.464], [-4.999, 1.082, 9.464], [-2.187, -0.541, 9.464], [-3.437, 3.788, 7.431], [-0.625, 2.165, 7.431], [-7.811, 2.706, 7.431], [-4.999, 1.082, 7.431], [-2.187, -0.541, 7.431], [-1.875, 6.494, 7.431], [-6.561, -1.623, 7.431], [-6.249, 5.411, 7.431], [0.0, 0.0, 7.272], [-8.436, 4.87, 7.272], [-4.374, -1.082, 7.272], [-4.062, 5.953, 7.272], [-1.25, 4.329, 7.272], [-7.186, 0.541, 7.272], [-5.624, 3.247, 7.272], [-2.812, 1.623, 7.272]]}}, {"contact_thickness": "5 planes", "contact_strains": [0.0262, -0.0126], "area_A2": 81.15, "weight": 0.5, "values": {"electron_barrier_eV": 2.182, "hole_barrier_eV": 3.438, "work_function_of_slab_underside_eV": 3.722, "vacuum_level_change_on_adding_sheet_eV": -0.477, "rigid_work_of_separation_J_per_m2": 0.42, "spacing_between_outer_planes_A": 3.352}, "largest_force_eV_per_A": 0.014, "structure_from_learned_potential": {"cell_A": [[-2.499, 8.658, 0.0], [-8.748, -2.165, 0.0], [0.0, 0.0, 27.113]], "symbols": ["B", "N", "B", "N", "B", "N", "B", "N", "B", "N", "B", "N", "B", "N", "B", "N", "B", "N", "B", "N", "B", "N", "B", "N", "B", "N", "B", "N", "B", "N", "Nb", "Nb", "Nb", "Nb", "Nb", "Nb", "Nb", "Nb", "C", "C", "C", "C", "C", "C", "C", "C", "Nb", "Nb", "Nb", "Nb", "Nb", "Nb", "Nb", "Nb", "C", "C", "C", "C", "C", "C", "C", "C", "Nb", "Nb", "Nb", "Nb", "Nb", "Nb", "Nb", "Nb", "C", "C", "C", "C", "C", "C", "C", "C", "Nb", "Nb", "Nb", "Nb", "Nb", "Nb", "Nb", "Nb", "C", "C", "C", "C", "C", "C", "C", "C", "Nb", "Nb", "Nb", "Nb", "Nb", "Nb", "Nb", "Nb", "C", "C", "C", "C", "C", "C", "C", "C"], "positions_A": [[-7.743, 0.516, 20.064], [-7.74, 1.959, 20.063], [-8.986, 2.68, 20.06], [-8.99, 4.122, 20.031], [-10.241, 4.843, 20.034], [-10.238, 6.287, 20.018], [-5.24, 0.516, 20.033], [-5.241, 1.958, 20.06], [-6.492, 2.678, 20.068], [-6.489, 4.122, 20.064], [-7.738, 4.844, 20.033], [-7.74, 6.287, 19.997], [-8.988, 7.007, 20.004], [-8.989, 8.45, 20.016], [-2.74, 0.512, 20.061], [-2.74, 1.957, 20.072], [-3.992, 2.681, 20.094], [-3.991, 4.122, 20.113], [-5.239, 4.843, 20.093], [-5.239, 6.286, 20.059], [-6.49, 7.007, 20.031], [-6.49, 8.452, 20.03], [-0.243, 0.518, 20.064], [-0.244, 1.96, 20.085], [-1.489, 2.678, 20.089], [-1.49, 4.122, 20.07], [-2.743, 4.844, 20.092], [-2.742, 6.287, 20.056], [-3.99, 7.011, 20.063], [-3.992, 8.451, 20.062], [-4.061, 5.952, 15.86], [-1.25, 4.327, 15.855], [-8.437, 4.87, 15.863], [-5.624, 3.245, 15.861], [-2.811, 1.623, 15.855], [-0.003, -0.001, 15.866], [-7.188, 0.542, 15.865], [-4.376, -1.083, 15.862], [-0.626, 2.164, 16.093], [-6.562, -1.624, 16.085], [-5.0, 1.08, 16.084], [-2.188, -0.543, 16.09], [-1.874, 6.493, 16.084], [-7.811, 2.705, 16.09], [-6.249, 5.41, 16.088], [-3.435, 3.786, 16.087], [-2.187, -0.541, 13.74], [-1.875, 6.494, 13.74], [-6.561, -1.623, 13.74], [-6.249, 5.411, 13.74], [-3.437, 3.788, 13.74], [-0.625, 2.165, 13.74], [-7.811, 2.706, 13.74], [-4.999, 1.082, 13.74], [-1.25, 4.329, 13.802], [-7.186, 0.541, 13.802], [-5.624, 3.247, 13.802], [-2.812, 1.623, 13.802], [0.0, 0.0, 13.802], [-8.436, 4.87, 13.802], [-4.374, -1.082, 13.802], [-4.062, 5.953, 13.802], [-2.812, 1.623, 11.542], [0.0, 0.0, 11.542], [-7.186, 0.541, 11.542], [-4.374, -1.082, 11.542], [-4.062, 5.953, 11.542], [-1.25, 4.329, 11.542], [-8.436, 4.87, 11.542], [-5.624, 3.247, 11.542], [-1.875, 6.494, 11.537], [-7.811, 2.706, 11.537], [-6.249, 5.411, 11.537], [-3.437, 3.788, 11.537], [-0.625, 2.165, 11.537], [-6.561, -1.623, 11.537], [-4.999, 1.082, 11.537], [-2.187, -0.541, 11.537], [-3.437, 3.788, 9.331], [-0.625, 2.165, 9.331], [-7.811, 2.706, 9.331], [-4.999, 1.082, 9.331], [-2.187, -0.541, 9.331], [-1.875, 6.494, 9.331], [-6.561, -1.623, 9.331], [-6.249, 5.411, 9.331], [0.0, 0.0, 9.272], [-8.436, 4.87, 9.272], [-4.374, -1.082, 9.272], [-4.062, 5.953, 9.272], [-1.25, 4.329, 9.272], [-7.186, 0.541, 9.272], [-5.624, 3.247, 9.272], [-2.812, 1.623, 9.272], [-4.062, 5.953, 7.206], [-1.25, 4.329, 7.206], [-8.436, 4.87, 7.206], [-5.624, 3.247, 7.206], [-2.812, 1.623, 7.206], [0.0, 0.0, 7.206], [-7.186, 0.541, 7.206], [-4.374, -1.082, 7.206], [-0.625, 2.165, 7.0], [-6.561, -1.623, 7.0], [-4.999, 1.082, 7.0], [-2.187, -0.541, 7.0], [-1.875, 6.494, 7.0], [-7.811, 2.706, 7.0], [-6.249, 5.411, 7.0], [-3.437, 3.788, 7.0]]}, "structure_after_dft": {"cell_A": [[-2.499, 8.658, 0.0], [-8.748, -2.165, 0.0], [0.0, 0.0, 27.113]], "symbols": ["B", "N", "B", "N", "B", "N", "B", "N", "B", "N", "B", "N", "B", "N", "B", "N", "B", "N", "B", "N", "B", "N", "B", "N", "B", "N", "B", "N", "B", "N", "Nb", "Nb", "Nb", "Nb", "Nb", "Nb", "Nb", "Nb", "C", "C", "C", "C", "C", "C", "C", "C", "Nb", "Nb", "Nb", "Nb", "Nb", "Nb", "Nb", "Nb", "C", "C", "C", "C", "C", "C", "C", "C", "Nb", "Nb", "Nb", "Nb", "Nb", "Nb", "Nb", "Nb", "C", "C", "C", "C", "C", "C", "C", "C", "Nb", "Nb", "Nb", "Nb", "Nb", "Nb", "Nb", "Nb", "C", "C", "C", "C", "C", "C", "C", "C", "Nb", "Nb", "Nb", "Nb", "Nb", "Nb", "Nb", "Nb", "C", "C", "C", "C", "C", "C", "C", "C"], "positions_A": [[-7.806, 0.476, 19.571], [-7.802, 1.917, 19.586], [-9.044, 2.641, 19.494], [-9.049, 4.086, 19.51], [-10.303, 4.804, 19.511], [-10.305, 6.248, 19.533], [-5.304, 0.476, 19.506], [-5.3, 1.919, 19.545], [-6.552, 2.638, 19.579], [-6.549, 4.08, 19.596], [-7.797, 4.804, 19.562], [-7.803, 6.247, 19.563], [-9.053, 6.969, 19.525], [-9.054, 8.414, 19.534], [-2.801, 0.467, 19.482], [-2.801, 1.912, 19.392], [-4.053, 2.64, 19.48], [-4.049, 4.08, 19.55], [-5.299, 4.802, 19.584], [-5.3, 6.245, 19.595], [-6.55, 6.963, 19.555], [-6.554, 8.406, 19.493], [-0.307, 0.478, 19.57], [-0.307, 1.919, 19.579], [-1.547, 2.636, 19.445], [-1.548, 4.084, 19.404], [-2.804, 4.804, 19.483], [-2.804, 6.245, 19.544], [-4.052, 6.969, 19.578], [-4.053, 8.412, 19.585], [-4.064, 5.955, 16.097], [-1.253, 4.326, 16.107], [-8.436, 4.867, 16.098], [-5.628, 3.248, 16.097], [-2.812, 1.628, 16.108], [0.005, -0.002, 16.098], [-7.183, 0.538, 16.098], [-4.371, -1.078, 16.099], [-0.623, 2.164, 16.264], [-6.558, -1.626, 16.256], [-5.0, 1.081, 16.257], [-2.188, -0.543, 16.262], [-1.873, 6.495, 16.257], [-7.81, 2.707, 16.261], [-6.25, 5.412, 16.259], [-3.44, 3.79, 16.257], [-2.187, -0.541, 13.997], [-1.875, 6.494, 13.997], [-6.561, -1.623, 13.997], [-6.249, 5.411, 13.997], [-3.437, 3.788, 13.997], [-0.625, 2.165, 13.997], [-7.811, 2.706, 13.997], [-4.999, 1.082, 13.997], [-1.25, 4.329, 14.004], [-7.186, 0.541, 14.004], [-5.624, 3.247, 14.004], [-2.812, 1.623, 14.004], [0.0, 0.0, 14.004], [-8.436, 4.87, 14.004], [-4.374, -1.082, 14.004], [-4.062, 5.953, 14.004], [-2.812, 1.623, 11.76], [0.0, 0.0, 11.76], [-7.186, 0.541, 11.76], [-4.374, -1.082, 11.76], [-4.062, 5.953, 11.76], [-1.25, 4.329, 11.76], [-8.436, 4.87, 11.76], [-5.624, 3.247, 11.76], [-1.875, 6.494, 11.76], [-7.811, 2.706, 11.76], [-6.249, 5.411, 11.76], [-3.437, 3.788, 11.76], [-0.625, 2.165, 11.76], [-6.561, -1.623, 11.76], [-4.999, 1.082, 11.76], [-2.187, -0.541, 11.76], [-3.437, 3.788, 9.528], [-0.625, 2.165, 9.528], [-7.811, 2.706, 9.528], [-4.999, 1.082, 9.528], [-2.187, -0.541, 9.528], [-1.875, 6.494, 9.528], [-6.561, -1.623, 9.528], [-6.249, 5.411, 9.528], [0.0, 0.0, 9.515], [-8.436, 4.87, 9.515], [-4.374, -1.082, 9.515], [-4.062, 5.953, 9.515], [-1.25, 4.329, 9.515], [-7.186, 0.541, 9.515], [-5.624, 3.247, 9.515], [-2.812, 1.623, 9.515], [-4.062, 5.953, 7.424], [-1.25, 4.329, 7.424], [-8.436, 4.87, 7.424], [-5.624, 3.247, 7.424], [-2.812, 1.623, 7.424], [0.0, 0.0, 7.424], [-7.186, 0.541, 7.424], [-4.374, -1.082, 7.424], [-0.625, 2.165, 7.256], [-6.561, -1.623, 7.256], [-4.999, 1.082, 7.256], [-2.187, -0.541, 7.256], [-1.875, 6.494, 7.256], [-7.811, 2.706, 7.256], [-6.249, 5.411, 7.256], [-3.437, 3.788, 7.256]]}}], "notes_on_the_results": {"notes": ["in the first cell, a second start, pressed to 2.2 Å from the contact, found no lower minimum close to it", "in the second cell, a second start, pressed to 2.2 Å from the contact, found no lower minimum close to it"]}, "run_times": ["starting structure from the learned potential PET-MAD, 2 runs (94 to 110 atoms): 59 to 90 s each on 16 vCPUs (AMD EPYC, Intel Xeon).", "r²SCAN+rVV10 relaxation in our DFT code, 3 runs (94 atoms): 111 to 2,781 s each on 16 vCPUs (AMD EPYC, Intel Xeon).", "r²SCAN+rVV10 single point in our DFT code, 2 runs (94 to 110 atoms): 61 to 92 s each on 60 vCPUs (AMD EPYC).", "r²SCAN+rVV10 single points on the whole and its two parts in our DFT code (94 atoms): 111 s on 16 vCPUs (AMD EPYC).", "r²SCAN+rVV10 relaxation in our DFT code, 3 runs (110 atoms): 107 to 651 s each on 60 vCPUs (AMD EPYC, Intel Xeon).", "r²SCAN+rVV10 single points on the whole and its two parts in our DFT code (110 atoms): 102 s on 60 vCPUs (AMD EPYC)."]}